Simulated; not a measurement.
{"material": "amorphous Al₀.₈Be₀.₂O₁.₄ on GaN", "family": "amorphous insulators on GaN and silicon carbide", "design": {"channel": "GaN", "host": "Al", "guest": "Be", "share": 0.2, "nitrogen": 0}, "what": "one cell of amorphous Al₀.₈Be₀.₂O₁.₄", "formula": "Al44Be11O77", "method": "Quenched from the melt with the learned potential PET-MAD, which also gave the vibrations, and relaxed with its cell in r²SCAN (our DFT code). The gap with vibrations is from one snapshot, so its difference from the gap at rest is noisy. A gap is at Γ. It passes over one filled level for every 20 anions, and up to as many empty ones that are spread over fewer than ten atoms. Our DFT code is version 0.2.0, and VASP is version 6.6.1, in our patched build r10. PET-MAD gives forces in two ways, as the gradient of its energy and by a quicker direct prediction, which needn't agree with it. This cell was quenched with the gradient, and the glasses in the method's own check against measurements with the direct forces. The optical permittivity is from r²SCAN in VASP.", "check_against_measurements": {"summary": "Barriers for holes were compared with 18 photoemission values from three groups, mostly of simple oxides on GaN. A change of insulator within one group's values was 0.63 eV off, against 1.03 eV for predicting no change, but among the metal oxides alone it was hardly better than predicting no change. Barriers for electrons failed the same check (1.6 eV off, no better than no change), and oxynitrides, the interface's own dipole and the other properties are unchecked.", "properties": {"barrier for holes": {"bar": "missed, with an error in a change of 0.63 eV, where 0.5 was allowed and predicting no change gives 1.03", "least_change_taken_as_resolved": "0.65 eV"}}, "failed": {"barrier for electrons": "an error in a change of 1.63 eV, against a bar of 0.50 and 1.60 for predicting no change"}}, "known_limit": "Against 12 measured cases on GaN and SiC, ten of this method's conduction edges were within about 0.8 eV, as often high as low. MgO's was about 3 eV too low, and that of an oxide of Al and Ti 1.5 eV too high. So a change in the barrier for electrons between insulators was no better than predicting none.", "caveats": ["By our own rule, a cell is partly crystallised if its cations' strongest Bragg peak is over half a perfect crystal's. Glassy ones have 0.15 to 0.4 of it, and some lie between.", "The hybrid's gaps of these glasses can miss those of real films by about 2 eV either way. Silica's is 9.9 eV against a measured 8.9 (Afanas'ev and Stesmans, 2000), and MgO's barriers on GaN are 2.3 eV for holes and 0.1 for electrons, against a measured 1.2 and 2.8 (Supardan and colleagues, 2019)."], "quench_ps": 15.0, "partly_crystallised": false, "density_g_cm3": 2.907, "optical_permittivity_zz": 2.708, "gap_ev": {"r2scan": 4.282, "hse06": 5.373, "dielectric_dependent_pbe0": 7.319, "dielectric_dependent_pbe0_with_vibrations": 7.01}, "cations": {"Al": {"anions_around": 4.318, "median_bond_angstrom": 1.792}, "Be": {"anions_around": 3.455, "median_bond_angstrom": 1.586}}, "largest_force_left_ev_angstrom": 0.037, "structure_from_learned_potential": {"lattice_angstrom": [[11.288, 0.0, 0.0], [0.0, 11.288, 0.0], [0.0, 0.0, 11.288]], "sites_fractional": [["O", 0.4279, 0.8812, 0.9194], ["O", 0.3197, 0.6992, 0.2108], ["O", 0.8669, 0.1207, 0.3342], ["Al", 0.5444, 0.2393, 0.2977], ["Al", 0.4386, 0.7687, 0.2778], ["Be", 0.8136, 0.7421, 0.0139], ["O", 0.2872, 0.0294, 0.7682], ["O", 0.7516, 0.378, 0.1291], ["Al", 0.5563, 0.0493, 0.4999], ["O", 0.6504, 0.987, 0.398], ["Al", 0.0441, 0.88, 0.2625], ["Be", 0.2083, 0.1838, 0.4544], ["O", 0.2838, 0.4742, 0.0952], ["Al", 0.0441, 0.3682, 0.2445], ["Be", 0.1687, 0.2491, 0.9821], ["O", 0.5719, 0.5447, 0.4642], ["Al", 0.3933, 0.3502, 0.841], ["Be", 0.1461, 0.4851, 0.0465], ["O", 0.8525, 0.271, 0.9247], ["Al", 0.6383, 0.7525, 0.7014], ["Al", 0.603, 0.2358, 0.6929], ["Al", 0.362, 0.1286, 0.8598], ["O", 0.8745, 0.0536, 0.7794], ["Be", 0.7956, 0.3386, 0.6138], ["O", 0.0494, 0.4927, 0.1604], ["O", 0.0664, 0.7415, 0.1996], ["Al", 0.2135, 0.7234, 0.9426], ["O", 0.9745, 0.548, 0.5912], ["O", 0.4751, 0.1474, 0.4077], ["O", 0.2273, 0.615, 0.5877], ["O", 0.4392, 0.3197, 0.2254], ["O", 0.3602, 0.6569, 0.9476], ["O", 0.899, 0.4705, 0.811], ["O", 0.6555, 0.3305, 0.3584], ["O", 0.8125, 0.6882, 0.4768], ["Be", 0.7939, 0.3714, 0.8469], ["O", 0.4886, 0.8698, 0.1301], ["Al", 0.8838, 0.8791, 0.8355], ["Be", 0.1381, 0.8661, 0.4984], ["Al", 0.7961, 0.5856, 0.8396], ["O", 0.2012, 0.8764, 0.0044], ["O", 0.2525, 0.7732, 0.7962], ["Al", 0.8012, 0.9856, 0.3615], ["Al", 0.9512, 0.1718, 0.856], ["O", 0.0454, 0.8995, 0.8294], ["O", 0.4407, 0.9639, 0.5684], ["O", 0.5413, 0.0978, 0.2053], ["O", 0.7537, 0.4408, 0.5378], ["O", 0.8974, 0.9186, 0.9954], ["Al", 0.1691, 0.1143, 0.2005], ["O", 0.9125, 0.3691, 0.3333], ["Al", 0.1824, 0.9034, 0.7549], ["O", 0.4709, 0.426, 0.9481], ["O", 0.2257, 0.2309, 0.1118], ["Al", 0.7778, 0.0106, 0.6625], ["Al", 0.5905, 0.9341, 0.2534], ["O", 0.5459, 0.3183, 0.5712], ["O", 0.7296, 0.5673, 0.2934], ["Al", 0.0006, 0.6296, 0.1142], ["O", 0.7331, 0.306, 0.7308], ["O", 0.1084, 0.625, 0.999], ["Al", 0.7829, 0.9953, 0.0725], ["O", 0.5853, 0.7491, 0.8538], ["O", 0.8953, 0.2661, 0.5607], ["Al", 0.3132, 0.0422, 0.6136], ["O", 0.7381, 0.627, 0.6995], ["O", 0.1593, 0.3951, 0.568], ["O", 0.601, 0.7473, 0.2842], ["Al", 0.765, 0.4153, 0.2793], ["Al", 0.4187, 0.7534, 0.828], ["O", 0.1556, 0.5029, 0.8052], ["O", 0.2934, 0.0095, 0.1744], ["Al", 0.4637, 0.8026, 0.5379], ["Al", 0.0616, 0.9646, 0.9922], ["O", 0.0366, 0.2125, 0.232], ["O", 0.1641, 0.8519, 0.3652], ["O", 0.6882, 0.7709, 0.0576], ["Al", 0.2298, 0.4946, 0.6789], ["O", 0.8331, 0.1385, 0.1039], ["Be", 0.9228, 0.1395, 0.2053], ["O", 0.3639, 0.4504, 0.463], ["Al", 0.0451, 0.2918, 0.6067], ["Al", 0.1911, 0.7079, 0.2918], ["Al", 0.6631, 0.666, 0.4138], ["O", 0.1912, 0.3752, 0.3106], ["O", 0.7438, 0.9453, 0.2128], ["O", 0.3028, 0.1924, 0.5632], ["O", 0.7552, 0.8713, 0.7316], ["Be", 0.4415, 0.5679, 0.4567], ["O", 0.8498, 0.6489, 0.1061], ["O", 0.1336, 0.5983, 0.3887], ["O", 0.2456, 0.1218, 0.3438], ["Al", 0.2968, 0.348, 0.1868], ["Al", 0.5742, 0.8482, 0.9821], ["O", 0.8405, 0.9615, 0.5278], ["Al", 0.415, 0.544, 0.0401], ["Al", 0.3543, 0.9372, 0.0495], ["O", 0.2771, 0.2557, 0.8846], ["O", 0.3619, 0.4121, 0.7012], ["O", 0.9158, 0.8741, 0.3457], ["Al", 0.6838, 0.6506, 0.1647], ["O", 0.4152, 0.0845, 0.995], ["Al", 0.2119, 0.4694, 0.4349], ["O", 0.7088, 0.4743, 0.9078], ["O", 0.857, 0.7244, 0.8849], ["O", 0.6188, 0.7792, 0.5339], ["O", 0.033, 0.2742, 0.7594], ["O", 0.4065, 0.7027, 0.4285], ["O", 0.094, 0.3679, 0.982], ["O", 0.4454, 0.9159, 0.3402], ["O", 0.1947, 0.94, 0.5956], ["Al", 0.5573, 0.1195, 0.0455], ["Al", 0.8252, 0.57, 0.5811], ["Al", 0.3834, 0.0553, 0.2971], ["O", 0.6281, 0.2511, 0.0126], ["Al", 0.6227, 0.4157, 0.0248], ["O", 0.4629, 0.7411, 0.6791], ["O", 0.6465, 0.0961, 0.6253], ["O", 0.0531, 0.9998, 0.1633], ["O", 0.4765, 0.2165, 0.7857], ["O", 0.6471, 0.9975, 0.9928], ["O", 0.0711, 0.1179, 0.9484], ["O", 0.0351, 0.7861, 0.5464], ["O", 0.0781, 0.199, 0.4818], ["Al", 0.8939, 0.8187, 0.4906], ["Al", 0.9372, 0.2311, 0.4126], ["O", 0.5644, 0.5543, 0.1029], ["Be", 0.7785, 0.2575, 0.0455], ["Al", 0.0837, 0.6377, 0.54], ["Al", 0.3916, 0.3314, 0.5668], ["Al", 0.0397, 0.4144, 0.8449], ["Be", 0.6266, 0.4134, 0.4837]]}, "structure_after_r2scan": {"lattice_angstrom": [[11.168, -0.189, -0.071], [-0.189, 11.096, -0.052], [-0.071, -0.052, 11.614]], "sites_fractional": [["O", 0.4291, 0.8839, 0.9223], ["O", 0.3163, 0.6931, 0.2205], ["O", 0.8584, 0.1303, 0.337], ["Al", 0.5444, 0.2358, 0.2932], ["Al", 0.4385, 0.7617, 0.2869], ["Be", 0.8105, 0.7381, 0.0112], ["O", 0.2913, 0.0269, 0.7667], ["O", 0.7541, 0.381, 0.1295], ["Al", 0.5548, 0.0469, 0.492], ["O", 0.6494, 0.9868, 0.3932], ["Al", 0.046, 0.8775, 0.2636], ["Be", 0.1985, 0.1753, 0.4557], ["O", 0.2868, 0.4748, 0.0951], ["Al", 0.0438, 0.3661, 0.2458], ["Be", 0.1706, 0.248, 0.9808], ["O", 0.5739, 0.5392, 0.4587], ["Al", 0.3931, 0.3516, 0.8355], ["Be", 0.1473, 0.4828, 0.048], ["O", 0.8559, 0.2695, 0.9249], ["Al", 0.6373, 0.7513, 0.7047], ["Al", 0.601, 0.2322, 0.6892], ["Al", 0.3656, 0.1261, 0.8628], ["O", 0.8776, 0.0552, 0.776], ["Be", 0.7949, 0.3419, 0.6219], ["O", 0.0495, 0.4865, 0.1573], ["O", 0.0628, 0.7333, 0.208], ["Al", 0.2129, 0.7211, 0.9401], ["O", 0.9707, 0.5475, 0.595], ["O", 0.4695, 0.1407, 0.3981], ["O", 0.2284, 0.6318, 0.5948], ["O", 0.4407, 0.3215, 0.2277], ["O", 0.3606, 0.6571, 0.9479], ["O", 0.9041, 0.4714, 0.8109], ["O", 0.6583, 0.3288, 0.358], ["O", 0.8105, 0.6892, 0.4784], ["Be", 0.7968, 0.3688, 0.8488], ["O", 0.4915, 0.8743, 0.127], ["Al", 0.8817, 0.8839, 0.8347], ["Be", 0.1394, 0.8657, 0.4973], ["Al", 0.7996, 0.5845, 0.8356], ["O", 0.2029, 0.875, 0.0042], ["O", 0.252, 0.7727, 0.7992], ["Al", 0.8009, 0.9863, 0.3596], ["Al", 0.9557, 0.1732, 0.8569], ["O", 0.0454, 0.8977, 0.8292], ["O", 0.437, 0.9606, 0.5617], ["O", 0.5628, 0.1053, 0.1993], ["O", 0.7511, 0.4381, 0.5425], ["O", 0.8976, 0.925, 0.991], ["Al", 0.1637, 0.1142, 0.196], ["O", 0.9137, 0.372, 0.3352], ["Al", 0.1803, 0.8999, 0.753], ["O", 0.4724, 0.4281, 0.9426], ["O", 0.2241, 0.2322, 0.1105], ["Al", 0.7795, 0.0117, 0.6589], ["Al", 0.588, 0.9445, 0.2469], ["O", 0.544, 0.3114, 0.5682], ["O", 0.7335, 0.571, 0.292], ["Al", 0.9997, 0.6246, 0.1134], ["O", 0.7316, 0.3061, 0.7335], ["O", 0.1059, 0.6228, 0.0006], ["Al", 0.7854, 0.9929, 0.0754], ["O", 0.5858, 0.7517, 0.8552], ["O", 0.8916, 0.2677, 0.5685], ["Al", 0.3155, 0.0412, 0.6169], ["O", 0.7367, 0.6251, 0.7007], ["O", 0.1588, 0.4023, 0.5707], ["O", 0.5989, 0.7427, 0.2845], ["Al", 0.7652, 0.4175, 0.2765], ["Al", 0.4187, 0.7557, 0.8302], ["O", 0.1663, 0.511, 0.8034], ["O", 0.2961, 0.0154, 0.1739], ["Al", 0.4618, 0.7954, 0.5455], ["Al", 0.064, 0.9628, 0.9921], ["O", 0.0328, 0.2107, 0.2238], ["O", 0.1667, 0.8504, 0.3677], ["O", 0.689, 0.7725, 0.059], ["Al", 0.2365, 0.5066, 0.6778], ["O", 0.827, 0.1433, 0.1072], ["Be", 0.9063, 0.1558, 0.2124], ["O", 0.361, 0.4476, 0.4679], ["Al", 0.045, 0.2941, 0.6109], ["Al", 0.1879, 0.7021, 0.2985], ["Al", 0.6628, 0.6662, 0.4117], ["O", 0.1934, 0.3741, 0.3075], ["O", 0.747, 0.9435, 0.2133], ["O", 0.299, 0.189, 0.5593], ["O", 0.7557, 0.8714, 0.7285], ["Be", 0.4435, 0.563, 0.4554], ["O", 0.8486, 0.647, 0.102], ["O", 0.1326, 0.5923, 0.3968], ["O", 0.2267, 0.111, 0.3459], ["Al", 0.2992, 0.3499, 0.186], ["Al", 0.5747, 0.8489, 0.9839], ["O", 0.8403, 0.9656, 0.5264], ["Al", 0.4173, 0.5428, 0.0346], ["Al", 0.3572, 0.9398, 0.0522], ["O", 0.2798, 0.2531, 0.8852], ["O", 0.3642, 0.4153, 0.6993], ["O", 0.9199, 0.8802, 0.3493], ["Al", 0.6849, 0.6531, 0.1665], ["O", 0.4182, 0.0892, 0.9972], ["Al", 0.2095, 0.4612, 0.434], ["O", 0.7143, 0.4741, 0.9081], ["O", 0.8533, 0.7269, 0.8858], ["O", 0.6169, 0.7757, 0.5376], ["O", 0.0372, 0.2761, 0.7595], ["O", 0.4074, 0.6977, 0.4325], ["O", 0.0993, 0.3694, 0.975], ["O", 0.443, 0.9141, 0.3335], ["O", 0.1921, 0.9395, 0.5977], ["Al", 0.5648, 0.122, 0.0455], ["Al", 0.8214, 0.5734, 0.5826], ["Al", 0.3638, 0.0445, 0.3086], ["O", 0.6315, 0.2555, 0.0036], ["Al", 0.626, 0.4184, 0.0216], ["O", 0.4626, 0.7408, 0.6847], ["O", 0.6452, 0.0932, 0.6197], ["O", 0.058, 0.9887, 0.1581], ["O", 0.4744, 0.2156, 0.78], ["O", 0.6513, 0.9991, 0.9926], ["O", 0.0745, 0.1185, 0.9481], ["O", 0.0344, 0.7852, 0.5424], ["O", 0.0713, 0.2062, 0.4825], ["Al", 0.8949, 0.8232, 0.4898], ["Al", 0.926, 0.2397, 0.4234], ["O", 0.5666, 0.5528, 0.1007], ["Be", 0.7802, 0.2608, 0.0426], ["Al", 0.0836, 0.6357, 0.5424], ["Al", 0.3899, 0.3312, 0.5695], ["Al", 0.0475, 0.4206, 0.8431], ["Be", 0.6276, 0.4075, 0.4803]]}, "run_times": ["r²SCAN and HSE06 on the channel's crystal in our DFT code (4 atoms): 11 s on 16 vCPUs (Intel Xeon).", "melt and quench of the insulator on the channel with PET-MAD, 10 runs (309 atoms): 724 to 2,104 s each on 16 vCPUs (AMD EPYC, Intel Xeon).", "r²SCAN relaxation of the stack in our DFT code, 10 runs (399 atoms): 314 to 657 s each on 16 vCPUs (AMD EPYC, Intel Xeon).", "melt, quench and vibrations of the glass with PET-MAD, on its energy's gradient, 6 runs (132 atoms): 3,872 to 4,116 s each on 4 vCPUs (Intel Xeon).", "r²SCAN relaxation of the glass in our DFT code, 6 runs (132 atoms): 118 to 235 s each on 16 vCPUs (AMD EPYC).", "levels of the glass in our DFT code, once with HSE06 and twice with dielectric-dependent PBE0, 6 runs (132 atoms): 149 to 251 s each on 16 vCPUs (AMD EPYC, Intel Xeon)."]}